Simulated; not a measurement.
{"formula": "IrSn2", "space_group": "Fm-3m", "property": "relaxed structure and ground state", "method": {"name": "revPBE", "program": "dft", "in_general": "The crystal is relaxed with density functional theory in a plane-wave PAW code, using revPBE, a GGA functional, with spin. DFT starts from a learned potential's guess (PET-MAD or PET-OMat) where that lies near the starting structure, and from the starting structure too where the guess goes far. A few collinear magnetic orders are tried wherever a moment survives, and the relaxation keeps the starting symmetry unless such an order lowers it. All this is at 0 K, for perfectly ordered crystals, without zero-point energy, spin–orbit coupling, a Hubbard U or long-range dispersion forces."}, "values": {"volume_Å3_per_atom": 22.52, "density_g_per_cm3": 10.56, "formation_energy_eV_per_atom": -0.252, "band_gap_eV": 0.0, "magnetic_order": "none"}, "structure": {"cell": {"a": 6.465}, "sites": [["Ir", "4a", 0, 0, 0], ["Sn", "8c", 0.25, 0.25, 0.25]], "relaxed_in": "revPBE", "starting_structure": "a measured one from the Crystallography Open Database", "before_relaxation": {"space_group": "Fm-3m", "cell": {"a": 6.338}, "sites": [["Ir", "4a", 0, 0, 0], ["Sn", "8c", 0.25, 0.25, 0.25]]}}, "measured": ["Measured at an unlisted temperature: a = 6.338 Å (Wyckoff, Crystal Structures, volume 1, 1963; COD 9009019). The relaxed volume is 6.1% larger."], "notes_on_the_results": {"notes": ["Relaxed IrSn₂: space group Fm-3m, 3 atoms in the primitive cell, 22.52 Å³ per atom, 10.56 g/cm³", "Neighbours: Ir has 8 Sn at 2.80 Å [cube]. Sn has 4 Ir at 2.80 Å and 6 Sn at 3.23 Å.", "Formation energy: −0.252 eV per atom, from fcc Ir (space group Fm-3m) and grey Sn (space group Fd-3m).", "Magnetism: no moments. No lower state came from starting with parallel spins.", "Band gap (revPBE): none, so it is a metal. The density of states at the Fermi level, averaged over about 0.1 eV, is 0.49 per eV per atom."]}, "run_times": {"this_calculation": ["revPBE single point, 4 runs (3 atoms): from 4 s (5×5×5 k-mesh, spin-polarised) to 10 s (8×8×8 k-mesh, spin-polarised, light settings) on 4 vCPUs (Intel Xeon), summing to 22 s.", "revPBE relaxation, 2 runs (3 atoms): 5 s (8×8×8 k-mesh, 5 steps) and 8 s (15×15×15 k-mesh, 4 steps) on 4 vCPUs (Intel Xeon).", "revPBE single point with band energies (3 atoms, 9×9×9 k-mesh, bands at 108 k-points): 5 s on 4 vCPUs (Intel Xeon).", "Together these used 2.7 vCPU-minutes."]}}